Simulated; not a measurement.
{"formula": "NaAgGaF6", "space_group": "P4_2nm", "property": "band gap", "method": {"name": "HSE06, without phonons or spin–orbit coupling", "program": "dft", "known_error": "We have no test on such magnets, and in our tests on 44 magnetic insulators of 3d metals HSE06 missed the measured gap by 0.7 eV on average."}, "notes": ["Whether the gap is direct is judged in the zone of the magnetic cell, which is twice as large as the crystal's primitive cell and folds its bands.", "The remaining notes are on the crystal's structure and ground state.", "r²SCAN can choose the wrong magnetic order, or give one to a crystal that really has none."], "values": {"band_gap_eV": 2.48, "gap_type": "direct", "least_direct_gap_eV": 2.48, "sizes_of_the_largest_moments_within_atomic_spheres_μB": {"Ag": 0.66}}, "structure": {"cell": {"a": 4.835, "c": 9.979}, "sites": [["Na", "2a", 0, 0, 0], ["Ag", "2a", 0, 0, 0.3273], ["Ga", "2a", 0, 0, 0.662], ["F", "4c", 0.1856, 0.1856, 0.5234], ["F", "4c", 0.1921, 0.1921, 0.8104], ["F", "4c", 0.2284, 0.2284, 0.166]], "relaxed_in": "r²SCAN", "starting_structure": "a calculated one from the Alexandria database"}, "ground_state": {"method": "r²SCAN", "program": "dft", "energy_above_hull_meV_per_atom": 39, "band_gap_eV": 0.66, "magnetic_order": "antiferromagnetic"}, "run_times": {"this_property": ["HSE06 single point with band energies (36 atoms, 45 k-points, bands at 8 k-points, spin-polarised): 3.1 min on 32 vCPUs (Intel Xeon)."]}}